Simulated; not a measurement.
{"formula": "C2H6FeO6", "space_group": "P2_1/c", "property": "relaxed structure and formation energy", "method": {"name": "r²SCAN+U+rVV10 (U = 2.5 eV on Fe)", "program": "dft", "known_error": "On molecular and organic crystals with hydrogen in our tests, none with a Hubbard U, it put 14 formation energies 0.1 eV per atom below their measured enthalpies, and made volumes 5% too small, on average. Its competing phases and elements may have used any of our builds. Put on one zero, their energies agreed within 0.13 meV per atom in nine of ten, but about one magnetic run in fifty ended in another state."}, "notes": ["The hull is built from a list of measured and predicted phases of these elements, in the same method. Most of those were relaxed by a learned potential and then loosely by DFT, which in a few left the potential's cell as it was.", "The energies of the metals with a U, and of O₂, F₂ and Cl₂, each have a shift that is fitted to measured formation enthalpies.", "The formation energy leaves out zero-point energy, which matters with so much hydrogen.", "An organic compound can lie far above the hull and still keep, since its bonds change only over high barriers.", "The groups are judged by their atoms' distances, and leave out bonds to metals.", "A label such as Fe1 counts that element's sites, in the structure's order.", "The formation energy is relative to Fe's fitted energy, H₂ molecules, graphite and O₂'s fitted energy.", "Our list of phases has no other structure of this formula, so none was compared.", "In our tests on oxides, the gap in r²SCAN with a U missed measured ones by 0.5 eV on average, and was about as often too wide as too narrow.", "r²SCAN+U+rVV10 can choose the wrong magnetic order, or give one to a crystal that really has none."], "caution": "Some of these results are doubtful; see the notes after them.", "structure": {"cell": {"a": 8.694, "b": 6.988, "c": 9.36, "beta": 97.47}, "sites": [["Fe", "2a", 0, 0, 0], ["Fe", "2d", 0.5, 0, 0.5], ["H", "4e", 0.0396, 0.1486, 0.2765], ["H", "4e", 0.1658, 0.0423, 0.6221], ["H", "4e", 0.2057, 0.0972, 0.2328], ["H", "4e", 0.2623, 0.6224, 0.4491], ["H", "4e", 0.293, 0.0977, 0.9786], ["H", "4e", 0.4101, 0.7458, 0.7449], ["C", "4e", 0.1678, 0.6002, 0.0724], ["C", "4e", 0.4748, 0.2003, 0.2113], ["O", "4e", 0.0576, 0.7123, 0.0875], ["O", "4e", 0.0965, 0.1172, 0.1947], ["O", "4e", 0.2232, 0.007, 0.9229], ["O", "4e", 0.2805, 0.6411, 0.0053], ["O", "4e", 0.4056, 0.0906, 0.2875], ["O", "4e", 0.4189, 0.2469, 0.5861]], "relaxed_in": "r²SCAN+U+rVV10 (U = 2.5 eV on Fe)", "before_relaxation": {"source": "a calculated one from the Materials Project", "space_group": "P2_1/c", "cell": {"a": 8.873, "b": 7.253, "c": 9.527, "beta": 97.48}, "sites": [["Fe", "2a", 0, 0, 0], ["Fe", "2d", 0.5, 0, 0.5], ["H", "4e", 0.0331, 0.1474, 0.2788], ["H", "4e", 0.1721, 0.0262, 0.6101], ["H", "4e", 0.1983, 0.0983, 0.237], ["H", "4e", 0.2662, 0.6056, 0.4543], ["H", "4e", 0.2911, 0.1093, 0.9901], ["H", "4e", 0.4333, 0.7108, 0.7256], ["C", "4e", 0.174, 0.6152, 0.0668], ["C", "4e", 0.4612, 0.223, 0.224], ["O", "4e", 0.0628, 0.7197, 0.0837], ["O", "4e", 0.0892, 0.1091, 0.1994], ["O", "4e", 0.2242, 0.0203, 0.9329], ["O", "4e", 0.2878, 0.6609, 0.0051], ["O", "4e", 0.3975, 0.1045, 0.2943], ["O", "4e", 0.4106, 0.2293, 0.5978]]}}, "values": {"formation_energy_eV_per_atom": -1.102, "energy_above_hull_meV_per_atom": 84, "band_gap_eV": 2.91, "gap_is_direct": true, "least_direct_gap_eV": 2.91, "density_g_per_cm3": 2.14, "volume_Å3_per_atom": 9.4, "magnetic_order": "antiferromagnetic", "kind_of_order_is_decided_in_this_method": true, "net_moment_μB_per_formula_unit": 0.0, "covalent_groups_of_non_metals_per_formula_unit": {"H2O": 2, "CHO2": 2}, "dimensions_of_bonding": 3, "is_polar": false, "nearest_neighbours_Å": {"H–O": 0.98, "H–C": 1.1, "C–O": 1.25, "Fe–O": 2.07}, "neighbours": {"Fe1 and Fe2": "6 O at 2.07 to 2.20 Å [FeO₆ octahedron, angles 86 to 94°]", "H1, H3 and H4": "1 O at 0.98 to 0.99 Å, facing 1 O at 1.68 to 1.75 Å (O–H···O 165 to 177°)", "H2 and H6": "1 C at 1.10 Å", "H5": "1 O at 0.98 Å, facing 1 O at 1.76 Å (O–H···O 177°)", "C1 and C2": "1 H at 1.10 Å and 2 O at 1.25 to 1.26 Å (O–C–O 123 to 124°)", "O1, O4, O5 and O6": "1 C at 1.25 to 1.26 Å and 1 Fe at 2.07 to 2.20 Å (C–O–Fe 120 to 132°)", "O2 and O3": "2 H at 0.98 to 0.99 Å (107 to 108° apart) and 1 Fe at 2.07 to 2.16 Å"}, "lowest_mixture_of_other_formulas": [{"formula": "H2O", "space_group": "R-3", "share_of_atoms": 0.6, "formation_energy_eV_per_atom": -1.085, "structure_is_from": "the Materials Project"}, {"formula": "FeCO3", "space_group": "C2/c", "share_of_atoms": 0.333, "formation_energy_eV_per_atom": -1.604, "structure_is_from": "the Materials Project"}, {"formula": "C", "share_of_atoms": 0.067}], "energy_above_that_mixture_meV_per_atom": 84}, "notes_on_the_results": {"notes": ["DFT reaches this structure both by itself and after a learned potential has taken the relaxation's first steps. No distortion of lower symmetry was looked for, except any that an order of spins or orbitals brings, so the crystal may be unstable against one.", "The relaxed crystal is itself among the listed phases, one from the Materials Project, and the Materials Project or the COD lists a sample in its space group.", "Occupations of the d shells' natural orbitals, out of 1 for each spin, with U = 2.5 eV on Fe: Fe1, majority 1.00 × 4, 0.99 and minority 0.99, 0.10, 0.08, 0.03, 0.02; Fe2, majority 1.00 × 3, 0.99 × 2 and minority 0.98, 0.12, 0.08, 0.02 × 2.", "The electrons with a U may settle in several states, and this is the lowest that a search found in this cell.", "The band gap is direct, at the zone-boundary point k = (0.5, 0.5, 0). The valence bands are as high at the zone-boundary point k = (0.5, 0.5, −0.5), to within 0.01 eV. Here k is in the reciprocal axes of the conventional cell."]}, "run_times": {"relaxation_and_ground_state": ["The learned potential PET-OMat, first guess at the structure, which DFT may not use (60 atoms): 18 s on 4 vCPUs (AMD EPYC).", "r²SCAN+U+rVV10 single point, 29 runs: from 9 s (60 atoms, 16 k-points, light settings) to 95 s (60 atoms, 72 k-points, spin-polarised) on 16 vCPUs (AMD EPYC), summing to 17 min.", "r²SCAN+U+rVV10 search for the lowest filling of the orbitals, 3 runs (60 atoms, spin-polarised, light settings): from 69 s (8 k-points) to 3.1 min (4 k-points) on 16 vCPUs (AMD EPYC), summing to 7.3 min.", "r²SCAN+U+rVV10 relaxation, 2 runs (60 atoms, spin-polarised): 48 s (12 k-points, 9 steps) and 73 s (16 k-points, 10 steps) on 16 vCPUs (AMD EPYC).", "r²SCAN+U+rVV10 single point with band energies, 2 runs (60 atoms, 72 k-points, spin-polarised): 92 s (bands at 94 k-points) and 94 s (bands at 53 k-points) on 16 vCPUs (AMD EPYC).", "Together these used 7.8 vCPU-hours."]}}